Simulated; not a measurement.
{"formula": "Ti3Rh2Ga3", "space_group": "P-62m", "property": "orbital make-up of the electronic states", "method": {"name": "r²SCAN, with Löwdin's projections of the states", "program": "our DFT code", "known_error": "In our tests on 61 crystals, our DFT code and VASP agreed within 0.05 eV on a centre and 1 point on a share nine times in ten, but another choice of orbitals often changes a share by 10 to 60% of itself, and typically moves a centre by 0.1 eV, or by 0.3 for an early metal's d and 0.7 for a metal's p."}, "notes": ["Our DFT code projects the states on free atoms' orbitals, made orthogonal by Löwdin's method, and our own script averages over energy, so counts and shares are approximate.", "A shell's centre is the mean energy of the middle 80% of its filled states, over all its element's atoms, and its marks are the means around their 10% and 90% points. Its count includes its share of the bonds, so a formally empty shell has one too.", "Energies are from the Fermi level, and states are counted down to −12 eV, or −17 for Ti 3d, Ga 4s and Ga 4p. A shell may have gaps between its marks, so its centre is a mean and needn't be a level. Weight in a distant band can pull a mark far out, and the centre too.", "Densities of states are of both spins, and are converged to about 5%, except beside narrow peaks and in dips. Those at the Fermi level are averaged over about 0.1 eV, so beside a steep edge they take in its tail.", "The rest of the states lies in shells that aren't named, such as most elements' outer s, or in no orbital, as between the atoms. Most metals' empty p shells aren't projected on, so their neighbours' counts and shares take in part of that weight."], "values": {"filled_shells": {"Ti 3d": {"electrons_per_atom": 2.8, "centre_eV": -2.26, "lower_mark_eV": -5.0, "upper_mark_eV": -0.4}, "Rh 4d": {"electrons_per_atom": 8.3, "centre_eV": -3.5, "lower_mark_eV": -4.8, "upper_mark_eV": -1.9}, "Ga 4s": {"electrons_per_atom": 1.1, "centre_eV": -6.7, "lower_mark_eV": -9.4, "upper_mark_eV": -2.3}, "Ga 4p": {"electrons_per_atom": 2.3, "centre_eV": -3.23, "lower_mark_eV": -7.3, "upper_mark_eV": -0.6}}, "states_at_the_fermi_level_per_eV_per_atom": 0.41, "mean_states_per_eV_per_atom_in_ranges_from_the_fermi_level": {"−1.5 to 0 eV": 0.58, "−0.3 to 0 eV": 0.38, "0 to 0.3 eV": 0.56, "0 to 1.5 eV": 0.89}, "shares_at_the_fermi_level_percent": {"Ti 3d": 60, "Rh 4d": 18, "Ga 4p": 16, "Ga 4s": 2, "the rest": 4}, "states_at_the_fermi_level_per_eV_per_atom_of_its_element": {"Ti 3d": 0.65, "Rh 4d": 0.29, "Ga 4s": 0.024, "Ga 4p": 0.17}}, "structure": {"cell": {"a": 6.923, "c": 2.993}, "sites": [["Ti", "3f", 0.4063, 0, 0], ["Rh", "2d", "1/3", "2/3", 0.5], ["Ga", "3g", 0.7673, 0, 0.5]], "relaxed_in": "r²SCAN", "starting_structure": "a calculated one from the Alexandria database"}, "ground_state": {"method": "r²SCAN", "program": "our DFT code", "energy_above_hull_meV_per_atom": 73, "magnetic_order": "none"}, "notes_on_the_results": {"notes": ["Within 1.5 eV of the Fermi level the density of states, per eV and atom and averaged over about 0.1 eV, is highest (1.56) at the upper end of that range. Within 1.5 eV of the Fermi level it is lowest (0.33) at −0.10 eV."]}, "run_times": {"this_property": ["Our DFT code, r²SCAN single point with density of states (8 atoms, 432 k-points, 2,662-point k-mesh for the density of states): 64 s on 4 vCPUs (AMD EPYC)."]}}